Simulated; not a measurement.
{"formula": "Bi17W3O33", "space_group": "P1", "property": "effective masses", "method": {"name": "r²SCAN+U without spin–orbit coupling or phonons, as the bare bands' conductivity masses, averaged over each edge's carriers at 300 K", "program": "The DFT code and BoltzTraP2 26.3.1"}, "notes": ["A carrier's mass is the harmonic mean over directions.", "The distance to the next band is the least at one k-point, among the states within 0.1 eV of the edge.", "A density-of-states mass is that of one band with both spins which would hold as many carriers.", "Spin–orbit coupling on its heavy atoms can change the masses markedly.", "The moments are held in their order, which a real crystal may have lost at 300 K. Another order, even of nearly the same energy, can halve or double a heavy mass.", "These masses can depend strongly on the U, and with the same U two codes differed by a quarter in one of our tests. Real carriers in such a crystal may hop as small polarons, which are left out.", "Coordinates of k are in the reciprocal axes of the conventional cell.", "The remaining notes are on the crystal's structure and ground state.", "The gap in r²SCAN+U may be too narrow, but a U on Mo or W can also open a gap in a crystal that is really a metal.", "The magnetic orders were compared without spin–orbit coupling, which is strong on W, and can change which is lowest.", "r²SCAN+U can choose the wrong magnetic order, or give one to a crystal that really has none.", "A U can give moments to a compound with one d electron that really has none, as it does the metal SrVO₃, and VO₂, whose ions really pair."], "caution": "Some of these results are doubtful; see the notes after them.", "values": {"electron_mass_mₑ": 2.1, "electron_masses_by_direction_mₑ": {"at 22° from [1−10]": 1.3, "at 24° from [111]": 2.3, "at 12° from [11−1]": 4.5}, "electron_density_of_states_mass_mₑ": 2.3, "effective_density_of_conduction_states_at_300_K_per_cm3": 8.6e+19, "conduction_bottom_at": "Γ", "distance_to_the_next_conduction_band_of_its_spin_eV": 0.12, "distance_to_the_conduction_bottom_of_the_other_spin_eV": 0.01, "hole_mass_mₑ": 4.6, "hole_masses_by_direction_mₑ": {"at 6° from [10−1]": 2.0, "at 11° from [111]": 10, "at 10° from [1−11]": 24}, "hole_density_of_states_mass_mₑ": 4.1, "effective_density_of_valence_states_at_300_K_per_cm3": 2.1e+20, "valence_top_at": "near k = (−0.16, 0.05, 0.33)", "distance_to_the_next_valence_band_of_its_spin_eV": 0.16, "distance_to_the_valence_top_of_the_other_spin_eV": 0.25}, "structure": {"cell": {"a": 10.25, "b": 10.488, "c": 10.28, "alpha": 108.45, "beta": 101.93, "gamma": 116.67}, "sites": [["Bi", "1a", 0, 0, 0], ["Bi", "1a", 0.0059, 0.3335, 0.9227], ["Bi", "1a", 0.0441, 0.7053, 0.8195], ["Bi", "1a", 0.1975, 0.3825, 0.6352], ["Bi", "1a", 0.2424, 0.7529, 0.5219], ["Bi", "1a", 0.312, 0.1063, 0.4223], ["Bi", "1a", 0.3277, 0.447, 0.328], ["Bi", "1a", 0.4271, 0.1508, 0.1236], ["Bi", "1a", 0.4942, 0.5274, 0.0449], ["Bi", "1a", 0.5431, 0.8505, 0.9191], ["Bi", "1a", 0.586, 0.1985, 0.8096], ["Bi", "1a", 0.6149, 0.5613, 0.705], ["Bi", "1a", 0.6901, 0.9189, 0.6334], ["Bi", "1a", 0.7297, 0.2649, 0.5251], ["Bi", "1a", 0.7598, 0.5897, 0.4041], ["Bi", "1a", 0.8267, 0.9567, 0.2839], ["Bi", "1a", 0.9022, 0.6382, 0.1134], ["W", "1a", 0.1243, 0.0668, 0.7073], ["W", "1a", 0.4237, 0.818, 0.2377], ["W", "1a", 0.9085, 0.296, 0.2127], ["O", "1a", -0.0429, 0.8524, 0.6022], ["O", "1a", 0.0677, 0.2859, 0.1164], ["O", "1a", 0.0315, 0.5172, 0.3039], ["O", "1a", 0.2378, 0.3052, 0.8091], ["O", "1a", 0.2343, 0.1188, 0.1895], ["O", "1a", 0.205, 0.0809, 0.8945], ["O", "1a", 0.2762, 0.0528, 0.6518], ["O", "1a", 0.3259, 0.8547, 0.3835], ["O", "1a", 0.3147, 0.8466, 0.1041], ["O", "1a", 0.3695, 0.6131, 0.2226], ["O", "1a", 0.3537, 0.3505, 0.5362], ["O", "1a", 0.3326, 0.6118, 0.5219], ["O", "1a", 0.4519, 0.5916, 0.8204], ["O", "1a", 0.5041, 0.9413, 0.7054], ["O", "1a", 0.5126, 0.3971, 0.1967], ["O", "1a", 0.5094, 0.1963, 0.3561], ["O", "1a", 0.5513, 0.2447, 0.6172], ["O", "1a", 0.5574, 0.7906, 0.1154], ["O", "1a", 0.6303, 0.9852, 0.3914], ["O", "1a", 0.6017, 0.6072, 0.5005], ["O", "1a", 0.663, 0.4947, 0.9574], ["O", "1a", 0.6904, 0.8259, 0.7992], ["O", "1a", 0.7321, 0.711, 0.2704], ["O", "1a", 0.7354, 0.2729, 0.2468], ["O", "1a", 0.788, 0.0449, 0.094], ["O", "1a", 0.7666, 0.1956, 0.7259], ["O", "1a", 0.8178, 0.5297, 0.6212], ["O", "1a", 0.8245, 0.2929, 0.0134], ["O", "1a", 1.0502, 1.1084, 0.54], ["O", "1a", 0.9179, 0.8524, 0.1248], ["O", "1a", 0.9476, 0.0887, 0.7885], ["O", "1a", 1.0163, 0.2751, 0.3618], ["O", "1a", 0.9589, 0.5639, 0.9295]], "relaxed_in": "r²SCAN+U (U = 3 eV on W)", "starting_structure": "a calculated one from the Materials Project"}, "ground_state": {"method": "r²SCAN+U", "program": "dft", "energy_above_hull_meV_per_atom": 53, "magnetic_order": "ferromagnetic", "kind_of_order_is_decided_in_this_method": false}, "notes_on_the_results": {"notes": ["The valence band comes within 0.02 eV of its top at the zone-boundary point k = (0, 0, 0.5) too.", "HSE06 puts the valence top at zone-boundary point k = (0, 0.5, −0.5), so the holes' masses may differ from these.", "The remaining notes are on the crystal's structure and ground state.", "The crystal's relaxation moved far from the starting structure.", "The magnetic order is undecided, since the lowest states are too close to rank with confidence. The spins lie 10.2 Å or more apart and hardly couple, so they would be paramagnetic at all but the lowest temperatures.", "The ground state's band edges weren't searched for again with spin–orbit coupling, so its gap with that may be too wide."], "on_the_method": {"known_error": "We have no test on magnets or on bands as narrow as its holes', whose masses depend strongly on the functional and the U, and whose real carriers often hop as small polarons."}}, "run_times": {"this_property": ["r²SCAN+U single point with band energies, 6 runs (53 atoms, 4×4×4 k-mesh, spin-polarised): from 2.2 min (bands at 1 k-point) to 25 min (bands at 266 k-points) on 16 vCPUs, summing to 64 min.", "BoltzTraP2, band interpolation and Boltzmann transport (53 atoms, 11 bands, 526 irreducible k-points): 4 s on 4 vCPUs (Intel Xeon).", "Together these used 17 vCPU-hours."]}}